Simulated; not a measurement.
{"formula": "GeTe", "space_group": "R3m", "property": "a dopant's or impurity's charge states, levels and formation energy", "of": {"defect": "Sn on Ge's site"}, "series": ["Guests on Ge's site in GeTe (R3m)", "Sn on Ge's site in different crystals"], "results": {"r²SCAN+rVV10": {"method": {"name": "r²SCAN+rVV10 supercell at one k-point, searched from several starting structures in PBEsol, corrected for its size, and set against HSE06's band edges, with the energies of the states that are stable or nearly so from a larger supercell of 100 atoms at four k-points", "program": "VASP 6.6.1 for the supercells and the alignment of the band edges, and our DFT code for the host's permittivities, gap in HSE06 and competing phases, with our own scripts for the search, the relaxations and the size correction", "known_error": "As it's run here, against 16 measured levels of s and p elements on a site (12 in Si or Ge), this method was 0.09 eV off on average, or 7% of the gap (34% at worst), where guessing mid-gap is 31% off. That passed our mark. It gave no value for 2 more. For impurities of all sorts it missed our pass mark in Ge, since it lacked over a fifth of the levels and it often mistook the change from one guest to another: 29 levels were 24% of the gap off on average, and mostly too high. The tests of the method as it's run here weren't blind: the calculation, and our rules for which values count, were refined after results on those cases had been seen, though nothing was fitted to them. Formation energies were checked only for 8 interstitial 3d metals in Si, and were 0.43 eV (16%) from measured ones on average, and mostly too low.", "formation_energies": "They are VASP's, all lowered by 0.02 eV, which is our DFT code's difference from it on single points at a charge of 0, each with its own elements. That is because VASP's PAW files here are lighter."}, "values": {"host_band_gap_in_HSE06_eV": 0.72, "stable_charges": [0], "transition_levels": [], "formation_energy_with_fermi_level_at_valence_band_top_eV": {"0": 0.2, "-1": 1.23, "-2": 2.17}, "formation_energy_with_fermi_level_in_mid_gap_eV": 0.2, "growth_for_these_energies": {"favours_the_defect": "most", "chemical_potentials_from_elements_at_0_K_eV": {"Sn": -0.55, "Ge": 0.0}, "in_equilibrium_with": ["elemental Ge", "solid SnGeTe₃ from Alexandria"]}}, "bader_charges": {"method": "Bader's partition of r²SCAN+rVV10's density in our DFT code, on VASP's structures and spins, in units of e. They are usually much smaller than formal charges.", "by_the_cell's_charge": {"0": {"guest": 0.64, "atom_that_it_replaces": 0.39, "nearest_neighbours": [{"element": "Te", "count": 6, "mean_charge": -0.43, "in_the_perfect_crystal": -0.39}]}}}, "second_code": {"method": "Our DFT code repeated the stable states in r²SCAN+rVV10 as single points on VASP's structures and spins, with its own PAW files and its own energies of the elements. It then searched each for a lower electronic state, with the spin free and the atoms held. The structures, the band edges, any change in a larger supercell and any hydrogen-like estimate are taken from the first calculation, so those aren't checked.", "formation_energy_from_the_elements_in_mid_gap": {"VASP_eV": -0.32, "dft_eV": -0.34, "difference_as_percent": -6.5}, "search_by_charge": {"0": "It found no state more than 0.05 eV lower."}}}, "HSE06": {"method": {"name": "HSE06 supercell at one k-point, with the atoms relaxed from where r²SCAN+rVV10 left them after a search in PBEsol, and corrected for its size, with r²SCAN+rVV10's changes of energy in a larger supercell of 100 atoms at four k-points", "program": "Our DFT code, after the semilocal runs in VASP 6.6.1, with our own scripts for the search, the relaxations and the size correction", "known_error": "As it's run here, against 18 measured levels of s and p elements on a site (13 in Si or Ge), this method was 0.08 eV off on average, or 9% of the gap (36% at worst), and mostly too high, where guessing mid-gap is 32% off. That passed our mark. For impurities of all sorts it missed our pass mark in Ge, since it lacked over a fifth of the levels and it often mistook the change from one guest to another: 30 levels were 24% of the gap off on average, and mostly too high. The tests of the method as it's run here weren't blind: the calculation, and our rules for which values count, were refined after results on those cases had been seen, though nothing was fitted to them."}, "values": {"host_band_gap_eV": 0.72, "stable_charges": [0], "transition_levels": []}}, "DD-RSH-CAM": {"method": {"name": "DD-RSH-CAM supercell at one k-point, with the atoms relaxed from where r²SCAN+rVV10 left them after a search in PBEsol, and corrected for its size, with r²SCAN+rVV10's changes of energy in a larger supercell of 100 atoms at four k-points", "program": "Our DFT code, after the semilocal runs in VASP 6.6.1, with our own scripts for the search, the relaxations and the size correction", "known_error": "As it's run here, against 16 measured levels of s and p elements on a site (13 in Si or Ge), this method was 0.10 eV off on average, or 10% of the gap (42% at worst), and mostly too high, where guessing mid-gap is 31% off. That passed our mark. It gave no value for 2 more. For impurities of all sorts it missed our pass mark in Ge, since it lacked over a fifth of the levels and it often mistook the change from one guest to another: 30 levels were 23% of the gap off on average, and mostly too high. The tests of the method as it's run here weren't blind: the calculation, and our rules for which values count, were refined after results on those cases had been seen, though nothing was fitted to them."}, "values": {"host_band_gap_eV": 0.54, "stable_charges": [0], "transition_levels": []}}}, "agreement": "The functionals r²SCAN+rVV10, HSE06 and DD-RSH-CAM agree that this defect stays neutral, with no donor or acceptor level. These results aren't independent: the hybrids start from r²SCAN+rVV10's structures and spins, or from each other's, and try no other charge, and r²SCAN+rVV10 takes HSE06's band edges.", "formation_energy_from_the_elements_in_mid_gap": {"about": "The guest comes from its element at 0 K, and any atom that it replaces returns to its own, so no compound limits their chemical potentials. The Fermi level is in the middle of HSE06's gap, and each method has its own lowest charge there. The elements have r²SCAN's structures and magnetic orders in each method, but for weak moments and moves worth under 0.05 eV, and any change that r²SCAN found in a larger supercell is added in each. Unless it's noted otherwise, the r²SCAN and rev-vdW-DF2 values are VASP's, shifted by our DFT code's difference from it on single points in r²SCAN. The HSE06 value comes from the same code and supercells as its levels, with no dispersion forces. The rev-vdW-DF2 value comes from single points in VASP on r²SCAN's structures and spins, at each charge within 0.5 eV of the lowest in r²SCAN. HSE06's and rev-vdW-DF2's formation energies haven't been checked against measurements.", "r²SCAN+rVV10": {"program": "VASP, shifted towards our DFT code", "charge": 0, "energy_eV": -0.34}, "HSE06": {"program": "our DFT code", "charge": 0, "energy_eV": -0.27, "by_charge_with_fermi_level_at_valence_band_top_eV": {"0": -0.27}}, "rev-vdW-DF2": {"program": "VASP, shifted towards our DFT code", "charge": 0, "energy_eV": -0.18}, "agreement": {"on_the_sign": "they agree", "spread_eV": 0.16, "spread_as_percent_of_the_mean_size": 61}}, "explaining_quantities": {"about": "These are for the first supercell, and the charges that came out stable, except those whose energy is only an estimate. Each functional relaxes from the last one's structure, and stops once it's predicted to gain under 8 meV more (16 in r²SCAN, after its first step), so distances may be a few hundredths of an Å off its own minimum, or still the last one's. One k-point can split bonds that should be equal, by as much as 6% for a soft centre in a narrow gap, and so a splitting of that size doesn't show a real distortion. A guest's move off its site may be false too. Orbitals are Kohn–Sham ones at the supercell's one k-point, which misses the band edges, and count from that functional's own valence-band top with no correction for the cell's charge, so they aren't transition levels. The nearest atoms needn't all be bonded.", "host_band_edges_on_r²SCAN+rVV10's_structure_with_the_mean_potentials_aligned": {"r²SCAN+rVV10": {"valence_band_top_eV": 0.0, "conduction_band_bottom_eV": 0.52}, "HSE06": {"valence_band_top_eV": -0.11, "conduction_band_bottom_eV": 0.61}}, "host_static_permittivity_in_r²SCAN_principal_values": [39.2, 105.8, 105.8], "r²SCAN+rVV10": {"moments_and_shares": "within VASP's atomic spheres", "nearest_atoms_of_the_replaced_atom_Å": {"Te": [2.8, 2.86, 2.86, 3.17, 3.18, 3.23]}, "by_charge": {"0": {"no_atom_moved_in_this_functional": true, "nearest_atoms_Å": {"Te": [2.96, 2.99, 3.0, 3.21, 3.21, 3.23]}, "guest_off_its_site_Å": 0.07, "largest_move_of_a_host_atom_Å": 0.11, "the_cell's_moment_μB": 0, "highest_filled_orbital": {"eV": -0.37, "percent_on_the_guest": 5}, "lowest_empty_orbital": {"eV": 0.86, "percent_on_the_guest": 2}}}}, "HSE06": {"moments_and_shares": "Hirshfeld's and Voronoi's, in our DFT code", "nearest_atoms_of_the_replaced_atom_Å": {"Te": [2.8, 2.86, 2.86, 3.18, 3.18, 3.23]}, "by_charge": {"0": {"no_atom_moved_in_this_functional": true, "nearest_atoms_Å": {"Te": [2.96, 2.99, 2.99, 3.22, 3.22, 3.24]}, "guest_off_its_site_Å": 0.07, "largest_move_of_a_host_atom_Å": 0.11, "the_cell's_moment_μB": 0, "highest_filled_orbital": {"eV": -0.43, "percent_on_the_guest": 4}, "lowest_empty_orbital": {"eV": 1.11, "percent_on_the_guest": 2}}}}, "DD-RSH-CAM": {"moments_and_shares": "Hirshfeld's and Voronoi's, in our DFT code", "nearest_atoms_of_the_replaced_atom_Å": {"Te": [2.81, 2.87, 2.87, 3.17, 3.17, 3.22]}, "by_charge": {"0": {"no_atom_moved_in_this_functional": true, "nearest_atoms_Å": {"Te": [2.98, 3.0, 3.0, 3.2, 3.2, 3.22]}, "guest_off_its_site_Å": 0.07, "largest_move_of_a_host_atom_Å": 0.11, "the_cell's_moment_μB": 0, "highest_filled_orbital": {"eV": -0.43, "percent_on_the_guest": 4}, "lowest_empty_orbital": {"eV": 0.9, "percent_on_the_guest": 0}}}}}, "structure": {"host": {"relaxed_in": "r²SCAN+rVV10", "relaxed_by": "our DFT code", "cell": {"a": 4.171, "c": 10.808}, "sites": [["Ge", "3a", 0, 0, 0], ["Te", "3a", 0, 0, 0.4678]], "starting_structure": "a calculated one from the Materials Project"}, "defect_in_r²SCAN+rVV10": {"supercell_vectors_Å": [[0.0, 0.0, -10.808], [10.428, 6.021, -3.603], [0.0, -12.042, -3.603]], "the_16_nearest_atoms_from_the_guest_by_charge_Å": {"0": [["Te", -2.13, -1.24, 1.64], ["Te", 0.03, 2.5, 1.65], ["Te", 2.18, -1.23, 1.65], ["Te", 0.02, -2.44, -2.09], ["Te", -2.1, 1.24, -2.09], ["Te", 2.15, 1.24, -2.07], ["Ge", 2.07, 3.62, 0.09], ["Ge", -2.1, 3.61, 0.08], ["Ge", 4.17, -0.02, 0.09], ["Ge", 2.08, -3.62, 0.08], ["Ge", -4.2, -0.02, 0.08], ["Ge", -2.11, -3.63, 0.08], ["Ge", 2.07, -1.21, -3.57], ["Ge", -0.02, 2.41, -3.57], ["Ge", -2.1, -1.21, -3.57], ["Ge", 2.08, 1.2, 3.67]]}}}, "notes": {"on all the methods": ["Charges from +2 to −2 were calculated, in a supercell of 50 atoms whose images lie 10.8 Å apart. There, at one mean-value k-point, away from Γ, VASP relaxed 54 defect structures with PBEsol, and then, with r²SCAN+rVV10, the best at each charge that the defect held. A relaxation stops, often at its first step in the second functional, once it is predicted to gain under 4 meV more in the first or 8 meV in the second (16 after its first step), and that gain is counted. One that runs out of steps may have up to 50 meV left. The size correction (after Kumagai and Oba) uses a static permittivity of 39 to 106 by axis. Of the structures in PBEsol, 28 began from random distortions, at charges of 0, −1 and −2, and 20 of these came to no usable end. Where PBEsol left other forms near the best there, the lowest few were relaxed in r²SCAN+rVV10 too. That stage found no clearly lower state that is counted.", "An electron that might trap itself beside it wasn't sought.", "Only the nearest neighbours are listed, so longer bonds may be left out.", "Every value leaves out spin–orbit coupling, which in r²SCAN+rVV10 narrows the host's gap by 0.10 eV (20%).", "The host was relaxed with its symmetry kept. On a coarser k-mesh that both codes took, VASP's gap with the supercell's PAW files differs from our DFT code's in HSE06 by −0.020 eV (−2.7%), and in DD-RSH-CAM by +0.030 eV (+5.5%).", "DD-RSH-CAM's share of exact exchange comes from the electronic permittivity in r²SCAN, and wasn't made self-consistent. Fitted to the screening in the random-phase approximation on r²SCAN's bands, its inverse range is 1.21 Å⁻¹.", "The search can still miss a lower structure. In 91 settled defects of a random sample, twelve further random starting structures at each charge that they held lowered the least energy at some Fermi level by over 0.1 eV in 11, in r²SCAN's first supercell. The median of those falls was 0.4 eV (17% of the gap), and the largest 1.9 eV. Counting unstable charges too, 27 of 424 states fell by over 0.1 eV. This record's values include no such further random structures.", "To scale any error here, 0.1 eV is 14% of this crystal's gap in HSE06. The tests and other runs of ours that the methods' notes cite mostly used earlier builds of the programs."], "on r²SCAN+rVV10": ["Aligned by the mean electrostatic potential, HSE06's valence-band top lies 0.11 eV below r²SCAN+rVV10's, and its conduction-band bottom 0.09 eV above r²SCAN+rVV10's, whose gap is 0.52 eV with the supercell's settings. Unless it is said below, a deep level stays put while those edges move, so its depth changes by that edge's shift.", "With r²SCAN+rVV10, VASP also relaxed the states that are stable or nearly so in a larger supercell, of 100 atoms whose images lie 14.0 Å apart, and corrected them likewise. That changed their energies by +0.04 eV at 0 and +0.09 eV at −1. In that cell they and the perfect crystal were last relaxed with four k-points in place of one, which by itself changed their energies by up to 0.01 eV, except that a state with a trapped or a widely spread carrier kept one, and takes that change from a state without it. One k-point had distorted the perfect crystal there, by 0.06 Å (root mean square), which the four undid. The first supercell keeps such a distortion, of 0.04 Å in r²SCAN+rVV10, so its structures are less sure. The results include those changes, while the structures are the first cell's. Any other charge takes the change of the nearest one that was repeated. Counting from the valence-band top, the first cell alone gave no level in the gap.", "The defect is neutral at every Fermi level, with no level in the gap. No negative state was found to be stable in the gap (though the crossing (0/−1) lies only 0.30 eV inside the conduction band).", "At a charge of 0, it has 6 Te at 2.96 to 3.23 Å, where Ge had 6 Te at 2.81 to 3.23 Å.", "At a charge of −1 and −2, where it isn't stable, the last carriers may be the band's own, which only so small a cell holds near the defect.", "The chemical potentials rest on energies at 0 K in r²SCAN+rVV10, by our DFT code, of the elements, the host and any competing phases, each relaxed within its symmetry and searched for lower magnetic states in small cells. Those phases were picked from lists of known and predicted crystals by earlier calculations and learned potentials' estimates, so one may have been missed. Unmeasured cells that seem to be only the host with a little of the guest weren't counted.", "The potentials depend on a compound of which our lists have no measured structure. If it isn't really so stable, the defect would usually cost less."], "on HSE06": ["Our DFT code then relaxed the perfect cell and three of the defect's structures in HSE06, on the same lattice but without dispersion forces. The perfect cell's atoms moved by up to 0.01 Å, which gained 0.01 eV, and the defect's structures were given the same moves beforehand. The valence-band top and the gap of 0.72 eV are HSE06's by our DFT code for the crystal's own cell, whose atoms were relaxed likewise, but on a k-mesh and with its symmetry kept. That hardly changed the gap.", "At each structure's end our DFT code searched for a lower electronic state, with the net spin free. The atoms were held in that search, so it can miss a state that is lower only once they have moved. For the states that count it found none more than 0.03 eV lower.", "With r²SCAN+rVV10, VASP also relaxed the states that are stable or nearly so in a larger supercell, of 100 atoms whose images lie 14.0 Å apart, and corrected them likewise. That changed their energies by +0.04 eV at 0 and +0.09 eV at −1. In that cell they and the perfect crystal were last relaxed with four k-points in place of one, which by itself changed their energies by up to 0.01 eV, except that a state with a trapped or a widely spread carrier kept one, and takes that change from a state without it. One k-point had distorted the perfect crystal there, by 0.06 Å (root mean square), which the four undid. The first supercell keeps such a distortion, of 0.04 Å in r²SCAN+rVV10, so its structures are less sure. HSE06 wasn't run in that cell, and its energies at those charges are given the same changes. Any other charge takes the change of the nearest one that was repeated.", "The defect is neutral at every Fermi level, with no level found in the gap. No positive state was found to be stable in the gap. No negative state was found to be stable in the gap (though the crossing (0/−1) lies only 0.29 eV inside the conduction band).", "Counting from the valence-band top, the study from r²SCAN+rVV10's energies, in the same gap, has no level in the gap.", "At a charge of 0, it has 6 Te at 2.96 to 3.24 Å, where Ge had 6 Te at 2.81 to 3.24 Å.", "The defect's own relaxation in HSE06 gained 0.00 eV at 0, 0.02 eV at −1 and 0.03 eV at −2."], "on DD-RSH-CAM": ["Our DFT code then relaxed the perfect cell and three of the defect's structures in DD-RSH-CAM, on the same lattice but without dispersion forces. The perfect cell's atoms moved by up to 0.01 Å, which gained 0.01 eV, and the defect's structures were given the same moves beforehand. The valence-band top and the gap of 0.54 eV are DD-RSH-CAM's by our DFT code for the crystal's own cell, whose atoms were relaxed likewise, but on a k-mesh and with its symmetry kept. That narrowed the gap by 0.01 eV. DD-RSH-CAM's share of exact exchange falls from 100% at short range to 3% at long range, which is the inverse of the crystal's electronic permittivity, and is half way between at 0.4 Å.", "At each structure's end our DFT code searched for a lower electronic state, with the net spin free. The atoms were held in that search, so it can miss a state that is lower only once they have moved. For the states that count it found none more than 0.03 eV lower.", "With r²SCAN+rVV10, VASP also relaxed the states that are stable or nearly so in a larger supercell, of 100 atoms whose images lie 14.0 Å apart, and corrected them likewise. That changed their energies by +0.04 eV at 0 and +0.09 eV at −1. In that cell they and the perfect crystal were last relaxed with four k-points in place of one, which by itself changed their energies by up to 0.01 eV, except that a state with a trapped or a widely spread carrier kept one, and takes that change from a state without it. One k-point had distorted the perfect crystal there, by 0.06 Å (root mean square), which the four undid. The first supercell keeps such a distortion, of 0.04 Å in r²SCAN+rVV10, so its structures are less sure. DD-RSH-CAM wasn't run in that cell, and its energies at those charges are given the same changes. Any other charge takes the change of the nearest one that was repeated.", "The defect is neutral at every Fermi level, with no level found in the gap. No positive state was found to be stable in the gap. No negative state was found to be stable in the gap (though the crossing (0/−1) lies only 0.26 eV inside the conduction band).", "Counting from the valence-band top, the study from r²SCAN+rVV10's energies, in HSE06's gap of 0.7 eV, has no level in the gap.", "At a charge of 0, it has 6 Te at 2.98 to 3.22 Å, where Ge had 6 Te at 2.82 to 3.22 Å.", "The defect's own relaxation in DD-RSH-CAM gained 0.00 eV at 0, 0.00 eV at −1 and 0.00 eV at −2."]}, "run_times": ["HSE06 single point, with a search for lower states, in our DFT code (50 atoms): 167 s on 8 vCPUs (AMD EPYC).", "HSE06 relaxation, with a search for lower states, in our DFT code, 4 runs (50 atoms): 144 to 1,862 s each on 8 vCPUs (AMD EPYC, Intel Xeon).", "HSE06 band edges of the host in our DFT code (2 atoms): 6 s on 16 vCPUs (AMD EPYC).", "HSE06 relaxation of the host's own cell in our DFT code (2 atoms): 12 s on 8 vCPUs (AMD EPYC).", "HSE06 band edges of the host in our DFT code (2 atoms): 37 s on 8 vCPUs (Intel Xeon).", "DD-RSH-CAM single point, with a search for lower states, in our DFT code (50 atoms): 220 s on 8 vCPUs (AMD EPYC).", "DD-RSH-CAM relaxation, with a search for lower states, in our DFT code, 4 runs (50 atoms): 124 to 471 s each on 8 vCPUs (AMD EPYC, Intel Xeon).", "DD-RSH-CAM band edges of the host in our DFT code (2 atoms): 9 s on 16 vCPUs (AMD EPYC).", "DD-RSH-CAM relaxation of the host's own cell in our DFT code (2 atoms): 9 s on 8 vCPUs (AMD EPYC).", "DD-RSH-CAM band edges of the host in our DFT code (2 atoms): 42 s on 8 vCPUs (Intel Xeon).", "HSE06 single point of a reference in our DFT code, 2 runs (2 atoms): 12 to 16 s each on 8 vCPUs (AMD EPYC).", "r²SCAN+rVV10 single point, with a search for lower states, in our DFT code, 2 runs (50 atoms): 38 to 101 s each on 8 vCPUs (AMD EPYC, Intel Xeon).", "r²SCAN+rVV10 single point of a reference in our DFT code, 2 runs (2 atoms): 5 to 7 s each on 8 vCPUs (Intel Xeon)."]}